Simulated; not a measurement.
{"film": "amorphous In₂O₃", "defect": "one N in place of an O", "series": "N atoms in place of O in amorphous In₂O₃, from site to site", "method": "Plane-wave PAW DFT in our DFT code, at the one k-point (¼, ¼, ¼) and at the film's own fixed lattice. r²SCAN found the structures, with the middle of a smooth cutoff at 330 eV in the searches and then at 540 eV. HSE06, DD-PBE0 and HISS are single points at those structures, at 510 eV. DD-PBE0 has 1/ε∞ = 0.243 of exact exchange, by the film's calculated ε∞, and HISS is a double range-separated hybrid. An even number of electrons was relaxed without spin, and then tested for a lower magnetic state in r²SCAN, but not in the hybrids. \"HSE06, relaxed\" is no single point, but has each structure converged again in HSE06. At each charge DFT relaxed starting structures about the site. Where a first round of those gave a form of the wanted sort, with an even number of electrons, a learned potential proposed more. The lowest form of that sort was taken, which needn't be the lowest in the cell. Where hops were searched, it then settled, step by step, into any lower minimum that it reaches with its charge kept, either over less than 0.2 eV or, if that minimum is no hop away, by a way no higher than its lowest hop. The film wasn't annealed about it. At −1 it's the ion N³⁻ at the chosen O's site, or within 2.5 Å of it. At 0 that N has one hole, and at +1 it's bonded to a neighbouring O, wherever the two then lie. A lone N with two holes, or one that is bonded to several O, wasn't searched. A single hole counts as trapped if two atoms have at least 0.45 of its spin in r²SCAN, by Hirshfeld's moments. r²SCAN tends to spread a hole, and to distort the film too little about it. It may find none where a hybrid would, and the hybrids' single points may bind one too weakly. That, or a missed form, would make the correlation energy U too low. A formation energy has the Fermi level at the same method's conduction edge, counts N from ½N₂ and O from ½O₂ at rest, and has Kumagai and Oba's correction for a charge's images. A level (q/q′) is the Fermi level at which those charges' lowest forms tie. Unless they say otherwise, levels are counted from the same method's conduction edge in the perfect cell, with its atoms at rest, so a positive one is in the band. The valence edge is that cell's highest filled level, and a level under it means that the holes would rather be in the band. Two charges' forms may lie at different places, and what is calculated from both then includes the energy of that move. The edges are from a 2×2×2 mesh through Γ. Electrons that spread over more than a quarter of the atoms are the band's, and give no value. Atoms' charges and spins, lengths and harmonic wavenumbers are r²SCAN's, the last with all but the defect's own atoms held. A free energy adds the ideal gases, those atoms' modes and an O₂'s spin states, less the chosen O's three modes for each O of the film that those atoms include or replace, and no other change in the film's vibrations or edges. To see whether the glass itself had relaxed, each of r²SCAN's forms was undone and relaxed, which can miss a gain. A form one hop away wasn't, and may include one. It's the end of a hop that was recorded, and others may end lower. In, Ga and Zn count as bonded to O, F or N within 2.65, 2.35 and 2.5 Å, and to Cl within 0.35 more. Two anions are bonded within 2.1 Å, or 2.3 with Cl. A metal's count of O leaves out an added O₂. Its bond to O is broken or made if it passes that length by 0.15 Å on both sides. Coordinates are in Å from the middle of the defect's anions, or from the O that has most of a lone hole, as are a form's distances to the chosen site and to other forms. The film's change leaves out any atom that is added or taken out, with its bonds.", "film's_making": "The film is modelled by 7 cubic, periodic and stoichiometric cells of 180 atoms, with no surface and no hydrogen of their own. A learned potential cooled each from a melt, at 30 K/ps from 1,900 to 700 K, at no pressure. Most compositions were cooled more slowly, but those like this one then tend to crystallise. 5 more of this film's cells were dropped for beginning to crystallise. r²SCAN relaxed the cells to zero pressure, though a cube keeps a shear stress of about 1 GPa, and aged them: it put a vacancy (neutral, and +2) or a proton at each O, or a hydride beside each metal atom, relaxed, undid that and relaxed again, and kept any form that was over 0.04 eV lower with no O–O or metal–metal bond. A wider search can still find lower ones. A sputtered or ALD film isn't made so, and its structure may differ.", "known_errors": "At 30 sites of ten such defects in three compositions, r²SCAN's search was repeated with up to twice the starts and other random shakes. Of their 55 forms, 51 kept their energy within 0.05 eV. The other four differed by 0.3 to 0.5 eV (20 to 35% of r²SCAN's mean gap), two each way, so a search can miss a lower form. In cells four times as large, relaxed again in r²SCAN at the lower cutoff and with no new search, 55 formation energies moved by 0.13 eV, and 39 levels by 0.12 (root mean squares; both about 9% of that gap). Those of charged added O, of two holes and of two trapped electrons moved by up to 0.5. At the same structures, 16 r²SCAN levels differed in VASP by 0.04 eV, and 47 formation energies by 0.08 (root mean squares; 3 and 6% of that gap). From each method's conduction edge, 27 two-electron levels of added O, and of N, F or Cl in an O's place, lay on average 0.60 eV higher in r²SCAN than in the RPA with G₀W₀'s edge, and 0.42 higher in HSE06 (20 and 14% of G₀W₀'s gap). DD-PBE0's and HISS's differed from the RPA's by 2 and 4% of it (root mean squares).", "lab_check": "No energy or level of this defect in an amorphous film was compared with a measurement, so those and their trends with composition are unchecked. In crystals, the enthalpies of making Zn₃N₂, GaN and InN from their metals' oxides and N₂, with O₂ given off, were compared with measured ones, at 298 K and with r²SCAN's harmonic modes. HSE06's were 8% too low (0.39 eV for each N; a root mean square), which misses our bar of 0.2 eV, DD-PBE0's 8%, r²SCAN's 6% and HISS's 3%. HSE06's changes between metals were off by 22% of the measured changes, within our bar of 50%. In crystalline ZnO, the (0/−1) level's depth under the conduction edge was compared with a measured optical threshold. HSE06's was 45% too shallow (0.95 eV), which misses our bar of 0.3 eV, r²SCAN's 72%, DD-PBE0's 30% and HISS's 27%, though a threshold can overstate a level's depth. There HSE06 puts most of the neutral form's hole on N, as is observed. The level's change between oxides is unchecked. HSE06's gap of amorphous InGaZnO₄ is 21% under measured ones, and DD-PBE0's and HISS's are 8 to 9% over.", "cell": {"atoms": "In72 O108", "side_Å": 13.46, "film's_density_g/cm³": 6.77}, "site": "cell 1, site 115 (In3), an O that was chosen at random, apart from its cell's others", "that_O_in_the_perfect_film": {"its_metals_(and_how_many_O_each_has)": "In at 2.04 Å (5 O), In at 2.05 Å (5 O), In at 2.10 Å (5 O)", "Bader_charge_e": -1.26, "electron's_potential_energy_over_the_mean_at_O_eV": -0.1, "atoms_within_3.5_Å_of_it_xyz": "O 0.00 0.00 0.00; In -0.69 -1.33 1.39; In 1.12 1.50 0.84; In -1.00 0.49 -1.79; O -0.19 -1.52 -2.28; O 0.47 2.64 -0.78; O -2.31 -0.03 1.90; O 1.08 -0.94 2.65; In 1.86 -1.68 -1.91; O 2.47 -1.96 0.02; O -2.40 1.92 -1.08; O -1.31 -3.09 0.48; O 3.21 1.03 0.54; O -0.28 2.89 1.84"}, "cell's_gap_eV": {"r²SCAN": 1.18, "HSE06": 2.13, "DD-PBE0": 2.75, "HISS": 3.08, "HSE06, relaxed": 2.22}, "calculated_static_permittivity_in_the_correction": 15.9, "charges": [{"charge": "+1", "starting_structures": "33", "it_is": "N bonded to an O", "bonds": ["O–N at 1.478 Å"], "its_anions": [{"atom": "O", "its_metals_(and_how_many_O_each_has)": "In at 2.18 Å (6 O), In at 2.57 Å (6 O)", "Bader_charge_e": -0.85}, {"atom": "N", "its_metals_(and_how_many_O_each_has)": "In at 2.10 Å (4 O), In at 2.19 Å (4 O), In at 2.24 Å (5 O)", "Bader_charge_e": -0.85}], "from_the_chosen_site_Å": 1.6, "film's_change": {"furthest_move": "In by 0.84 Å", "move_over_0.5_Å": "1 In and 3 O", "bonds_broken": "2 In–O", "bonds_made": "3 In–O"}, "atoms_within_3.5_Å_xyz": "O -0.61 0.10 0.40; N 0.61 -0.10 -0.40; In 1.32 -1.96 0.28; In 2.25 1.30 0.03; In -0.57 1.64 1.93; In 0.27 0.29 -2.58; In -2.70 0.96 -0.83; O -1.17 1.81 -2.10; O -1.86 2.43 0.42; O 0.99 2.83 0.91; O 0.24 -2.40 2.08; O 1.71 2.33 -1.72", "its_own_atoms'_wavenumbers_cm⁻¹": [820, 611, 506, 381, 281, 237], "highest_filled_Kohn–Sham_level,_where_it's_over_the_valence_edge_and_lies_at_the_defect,_from_the_conduction_edge_eV": {"r²SCAN": -0.48, "HSE06": -1.37, "DD-PBE0": -2.0, "HISS": -2.24, "HSE06, relaxed": -1.33}, "formation_energy_eV": {"r²SCAN": 4.15, "HSE06": 4.34, "DD-PBE0": 4.61, "HISS": 5.18, "HSE06, relaxed": 4.38}, "of_which_the_images'_correction_in_r²SCAN_eV": 0.06, "to_add_for_a_free_energy_eV": {"against": "1 bar of N₂ and 0.2 bar of O₂"}}, {"charge": "0", "starting_structures": "7, of which 1 shared their charge with a band, or had no bond to hold it", "its_anions": [{"atom": "N", "its_metals_(and_how_many_O_each_has)": "In at 2.06 Å (4 O), In at 2.10 Å (4 O), In at 2.13 Å (4 O)", "Bader_charge_e": -1.08, "spin": 0.8}], "atoms_with_at_least_0.1_of_the_hole's_spin": [{"atom": "N", "its_metals_(and_how_many_O_each_has)": "In at 2.06 Å (4 O), In at 2.10 Å (4 O), In at 2.13 Å (4 O)", "Bader_charge_e": -1.08, "spin": 0.8, "is_the_defect's_own_atom": true}], "from_the_chosen_site_Å": 0.14, "film's_change": {"furthest_move": "In by 0.11 Å"}, "atoms_within_3.5_Å_xyz": "N 0.00 0.00 0.00; In -0.55 -1.43 1.38; In 1.26 1.49 0.78; In -0.88 0.47 -1.88; O 0.02 -1.52 -2.36; O 0.60 2.65 -0.84; O -2.18 -0.08 1.86; O 1.25 -1.05 2.63; O -2.30 1.90 -1.15; O 2.55 -1.95 -0.03; In 2.08 -1.73 -2.03; O -0.15 2.88 1.78; O -1.18 -3.20 0.46", "formation_energy_eV": {"r²SCAN": 4.53, "HSE06": 4.55, "DD-PBE0": 4.56, "HISS": 4.62, "HSE06, relaxed": 4.55}}, {"charge": "−1", "starting_structures": "25", "it_is": "a nitride ion", "its_anions": [{"atom": "N", "its_metals_(and_how_many_O_each_has)": "In at 2.10 Å (4 O), In at 2.10 Å (4 O), In at 2.13 Å (4 O), In at 2.32 Å (4 O)", "Bader_charge_e": -1.47}], "from_the_chosen_site_Å": 0.41, "film's_change": {"furthest_move": "In by 0.44 Å"}, "atoms_within_3.5_Å_xyz": "N 0.00 0.00 0.00; In -0.89 -1.11 1.54; In 0.87 1.62 1.01; In -1.32 0.67 -1.54; In 1.29 -1.32 -1.40; O -0.71 -1.58 -2.08; O 0.24 2.90 -0.54; O 2.46 -1.83 0.20; O 0.88 -0.75 2.89; O -2.51 0.21 2.09; O 2.50 0.29 -2.19; O 3.02 1.23 0.78; O -1.48 -2.96 0.72", "its_own_atoms'_wavenumbers_cm⁻¹": [612, 596, 428], "highest_filled_Kohn–Sham_level,_where_it's_over_the_valence_edge_and_lies_at_the_defect,_from_the_conduction_edge_eV": {"r²SCAN": -0.78, "HSE06": -1.58, "DD-PBE0": -2.2, "HISS": -2.36, "HSE06, relaxed": -1.64}, "formation_energy_eV": {"r²SCAN": 4.37, "HSE06": 4.17, "DD-PBE0": 3.91, "HISS": 3.98, "HSE06, relaxed": 4.14}, "of_which_the_images'_correction_in_r²SCAN_eV": 0.08, "to_add_for_a_free_energy_eV": {"against": "1 bar of N₂ and 0.2 bar of O₂", "100 °C": -0.05}}], "between_the_charges'_forms_in_r²SCAN_Å": {"+1 and 0": 1.5, "+1 and −1": 2.0, "0 and −1": 0.5}, "levels_from_the_conduction_edge_eV": {"(+1/−1)": {"r²SCAN": 0.11, "HSE06": -0.08, "DD-PBE0": -0.35, "HISS": -0.6, "HSE06, relaxed": -0.12}, "(+1/0)": {"r²SCAN": 0.38, "HSE06": 0.21, "DD-PBE0": -0.06, "HISS": -0.56, "HSE06, relaxed": 0.17}, "(0/−1)": {"r²SCAN": -0.16, "HSE06": -0.38, "DD-PBE0": -0.65, "HISS": -0.64, "HSE06, relaxed": -0.41}}, "those_levels_over_the_valence_edge_eV": {"(+1/−1)": {"r²SCAN": 1.29, "HSE06": 2.05, "DD-PBE0": 2.4, "HISS": 2.48, "HSE06, relaxed": 2.1}, "(+1/0)": {"r²SCAN": 1.56, "HSE06": 2.34, "DD-PBE0": 2.69, "HISS": 2.51, "HSE06, relaxed": 2.39}, "(0/−1)": {"r²SCAN": 1.02, "HSE06": 1.76, "DD-PBE0": 2.1, "HISS": 2.44, "HSE06, relaxed": 1.81}}, "correlation_energy_U,_the_second_electron's_level_less_the_first's_eV": {"r²SCAN": -0.55, "HSE06": -0.58, "DD-PBE0": -0.59, "HISS": -0.07, "HSE06, relaxed": -0.58}, "stablest_of_these_charges_at_the_conduction_edge,_before_any_hop": {"r²SCAN": "+1", "HSE06": "−1", "DD-PBE0": "−1", "HISS": "−1", "HSE06, relaxed": "−1"}, "those_methods_agree_on_it": false, "note_on_the_runs": "A run of rough relaxations has up to four, with the time of all and the steps of the longest.", "run_times": ["rough r²SCAN relaxations of a search, in our DFT code, 32 runs (180 atoms): 86 to 2,702 s each on 4 vCPUs (AMD EPYC, Intel Xeon).", "relaxations with a learned potential, and not DFT, 2 runs (180 atoms): 4 to 8 s each on one shared H100.", "r²SCAN relaxation and single point, in our DFT code, 3 runs (180 atoms): 276 to 640 s each on 8 vCPUs (Intel Xeon).", "single points in HSE06, DD-PBE0, HISS, with the search for lower states, in our DFT code, 3 runs (180 atoms): 44 to 117 s each on one H100.", "HSE06 relaxation and single point, in our DFT code, 3 runs (180 atoms): 28 to 54 s each on one H100.", "r²SCAN force constants by finite differences, in our DFT code, 2 runs (180 atoms): 701 to 1,028 s each on 8 vCPUs (Intel Xeon).", "the molecule N₂ in each method, with its modes, in our DFT code (2 atoms): 178 s on 8 vCPUs (Intel Xeon).", "the molecule O₂ in each method, in our DFT code (2 atoms): 53 s on one H200.", "r²SCAN force constants by finite differences, in our DFT code (180 atoms): 11 s on one H200.", "rough r²SCAN relaxations of a search, in our DFT code (180 atoms): 10 s on one H200.", "r²SCAN relaxation and single point, in our DFT code (180 atoms): 13 s on one H200.", "single points in HSE06, DD-PBE0, HISS, with the search for lower states, in our DFT code (180 atoms): 41 s on one H200.", "HSE06 relaxation and single point, in our DFT code (180 atoms): 22 s on one H200.", "single points in r²SCAN, HSE06, DD-PBE0, HISS, with the search for lower states, in our DFT code (180 atoms): 135 s on one H200.", "single points in HSE06, with the search for lower states, in our DFT code (180 atoms): 39 s on one H200."]}